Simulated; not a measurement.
{"formula": "SrPb2MnBr8", "space_group": "P2/m", "property": "magnetic ground state among collinear orders", "method": {"name": "r²SCAN+U+rVV10 (U = 1.7 eV on Mn)", "program": "dft", "known_error": "On oxides and halides with a U in our tests, it told rightly whether a magnet has a net moment or is an antiferromagnet in 158 of 184, missed measured ordered moments by 0.3 μB on average, and gave an order to 10 of 11 that really have none. Its competing phases and elements may have used any of our builds. Put on one zero, their energies agreed within 0.13 meV per atom in nine of ten, but about one magnetic run in fifty ended in another state."}, "notes": ["The moments are spins alone, and a site's is that within a sphere whose radius is about 0.4 of its atom's shortest bond.", "The values with spin–orbit coupling rest on a further run, with no atom moved and the spins started along c. All the others leave it out.", "In our tests on five chlorides and bromides, the gap in r²SCAN with a U was up to 1.5 eV too narrow.", "With spin–orbit coupling a gap in r²SCAN+U+rVV10 is usually too narrow, so it needn't be nearer the real one than the gap without."], "caution": "Some of these results are doubtful; see the notes after them.", "values": {"magnetic_order": "antiferromagnetic", "kind_of_order_is_decided_in_this_method": true, "net_moment_μB_per_formula_unit": 0.0, "site_moments_μB": {"Mn": [4.57, -4.57]}, "with_spin_orbit": {"sizes_of_spin_moments_μB": {"Mn": 4.57}}, "without_it_on_the_same_k_points": {"sizes_of_spin_moments_μB": {"Mn": 4.57}}, "list_of_orders": [{"order": "the ground state's order (spins opposed in all of the Mn–Mn pairs at 6.62 Å, none at 6.98 Å and all at 8.73 Å)", "energy_meV_per_magnetic_atom": -1.9}, {"order": "spins opposed in all of the Mn–Mn pairs at 6.62 Å, none at 6.98 Å and none at 8.73 Å", "energy_meV_per_magnetic_atom": -1.8}, {"order": "spins opposed in none of the Mn–Mn pairs at 6.62 Å, all at 6.98 Å and all at 8.73 Å", "energy_meV_per_magnetic_atom": -1.8}, {"order": "spins opposed in none of the Mn–Mn pairs at 6.62 Å, all at 6.98 Å and none at 8.73 Å", "energy_meV_per_magnetic_atom": -1.7}, {"order": "parallel spins", "energy_meV_per_magnetic_atom": 0}]}, "structure": {"cell": {"a": 6.622, "b": 8.728, "c": 6.983, "beta": 90.39}, "sites": [["Sr", "1a", 0, 0, 0], ["Pb", "2l", 0.5, 0.2636, 0.5], ["Mn", "1b", 0, 0.5, 0], ["Br", "2m", 0.2504, 0, 0.6419], ["Br", "2n", 0.2228, 0.5, 0.6731], ["Br", "4o", 0.2397, 0.2761, 0.1417]], "relaxed_in": "r²SCAN+U+rVV10 (U = 1.7 eV on Mn)", "starting_structure": "a calculated one from the Alexandria database"}, "ground_state": {"method": "r²SCAN+U+rVV10", "program": "dft", "energy_above_hull_meV_per_atom": 59}, "notes_on_the_results": {"notes": ["By their coarse meshes of k-points, the list's energies can be several meV off.", "Spins are opposed in all of the Mn–Mn pairs at 6.62 Å and in none at 6.98 Å. The spins form alternating (110) layers, 5.3 Å apart. With its spins parallel, the net moment is 5.00 μB per formula unit, which counts the spin outside the spheres too.", "This is the lowest state found from eight collinear starts. The list's distances and energies, per Mn, are from rougher runs with fewer k-points, on the structure relaxed from parallel spins. With the full k-points, and relaxed only where that promised a gain, this state lies 0.9 meV per Mn below parallel spins. Relaxing this order promised next to no gain, so its structure is the one to which the parallel start relaxed. The list leaves out further states, from −0.5 up."]}}